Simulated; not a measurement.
{"material": "amorphous SiO₂/largely crystalline HfO₂ with an oxide layer of Bi, at 10.9×10¹⁴ cations/cm²", "family": "thinner and thicker dipole layers between amorphous silica and largely crystalline hafnia", "design": {"dopant": "Bi", "codopant": null, "share": 50, "cations": 12}, "added_cations_1e14_per_cm2": {"Bi": 10.88}, "method": "Learned potentials made this structure. NEP89 quenched the two films, and PET-MAD relaxed them, and then, with every mass set to 25 u, melted the middle of the stack at 5000 K, held it at 3200 K for 4.5 ps, cooled it to 1400 K in 9 ps and then to 100 K, and relaxed it. r²SCAN at 500 eV (PAW, Γ point, dipole correction) then relaxed it for up to 12 steps, towards 0.12 eV/Å. Atoms tagged 0 stayed where the potentials put them, and those tagged 2 moved as one body. The undoped stacks' and crystalline oxides' values were calculated beforehand in the DFT code, with the same PAW files. A threshold shift is the vacuum step of a blank, which is the same stack with a layer of HfO₂, less this stack's. The blank's layer has as many cations as this one. What HSE06 adds to the blank is taken from a blank with eight. No cell was tested for whether bonds still join the silica to the hafnia.", "check_against_measurements": "At this dose the method failed its check. With La, Al and Y, mean shifts from the blank were 0.37 V off, where predicting no shift gives 0.29, though the three came out in the measured order. From the stack with no layer, which wasn't the check's zero, they were 0.20 V off. The measured values were interpolated or scaled from other doses, and the other elements and quantities are unchecked at this one. No measured shift was compared for Bi.", "limits": "There is no silicon channel, gate metal or fixed charge, and the layer was put at the interface by hand. The potentials have no explicit long-range electrostatics. PET-MAD's energies favour large dipoles more than r²SCAN's do, so it probably exaggerates differences between layers. The slab's free faces can set its gap. The melt's height is fixed by an assumed volume for each oxide, which the added thickness mostly repeats.", "note": "This is one small glass. Its step scatters from glass to glass by 0.6 to 1.2 V, depending on the layer, so only the mean of many is a prediction. A state's shares are as the DFT code divides it among the atoms, and another division would give other shares.", "zero_of_the_shifts": "The blank only adds HfO₂ to HfO₂, which should shift nothing, yet its vacuum step lies 0.41 ± 0.05 V from that of the stack with no layer, for an unknown cause. So the zero of these shifts is unsure by about that much, and those from the blank were mostly more negative than the measured ones.", "threshold_shift_of_all_cells_V": {"mean": -0.987, "standard_error": 0.062, "cells": 127, "mean_from_the_stack_with_no_layer": -0.577}, "r2SCAN": {"vacuum_step_hafnia_less_silica_eV": -1.419, "slab_gap_eV": 3.191, "highest_filled_state_shares": {"Si": 0.0, "O": 0.79, "Hf": 0.02, "Bi": 0.19}, "lowest_empty_state_shares": {"Si": 0.0, "O": 0.45, "Hf": 0.03, "Bi": 0.52}, "threshold_shift_V": 0.054, "largest_force_left_eV_per_angstrom": 0.597, "dopants": {"Bi": {"effective_coordination_number": 3.72, "oxygen_bond_angstrom": 2.202, "share_of_its_oxygens_on_Si": 0.29, "share_of_its_oxygens_on_Hf": 0.46}}, "Si_O_Si_bridges": 44, "oxygens_on_one_Si": 8, "O_O_bonds": 0}, "structure_from_the_learned_potentials": {"cell_angstrom": [10.5, 10.5, 31.0], "elements": "Si O O O O Si Si O O O Si O Si O O Si Si O Si Si O O O O O O O Si O O Si O O O O O O O Si O Si Si O O Si O Si O O O O Si O O O O Si O O O Si O O Si O O Si O O Si Si Si O O O O Hf O O Hf Hf O O O O O Hf O O O O O Hf O O O Hf O O O O O O Hf O O Hf Hf Hf O O O O O Hf O O Hf Hf Hf O O Hf O O Hf O O O O Hf Hf O O Hf O Hf O Hf Hf O Hf Hf O Bi O Bi O O O O O O O Bi Bi O O O Bi O Bi O Bi O Bi Bi O O Bi O Bi Bi O", "tags": "111110100100100011010101010011010011110010011010100100100001111001011011112111211211121112121122212211112122121221111112222221212122112222122222111111111111111111111111111111", "positions_angstrom": [[9.514, 2.96, 12.3], [6.671, 9.102, 11.97], [2.968, 9.498, 10.302], [9.017, 9.852, 12.491], [5.627, 5.562, 20.269], [1.683, 9.349, 5.794], [9.232, 6.776, 9.528], [3.358, 4.165, 8.39], [4.925, 0.256, 5.551], [8.345, 7.85, 10.349], [9.61, 0.079, 5.978], [5.833, 0.377, 8.018], [3.356, 1.674, 11.333], [0.012, 7.313, 8.67], [5.95, 8.423, 5.222], [5.747, 9.278, 8.288], [7.95, 1.962, 9.88], [2.906, 4.44, 14.417], [7.364, 8.308, 6.066], [7.637, 10.425, 11.898], [2.105, 6.207, 7.637], [0.324, 3.865, 12.062], [8.967, 1.576, 5.8], [9.949, 2.003, 13.517], [4.511, 8.769, 7.343], [5.424, 9.084, 9.823], [7.072, 8.589, 7.649], [4.584, 9.181, 5.749], [7.702, 0.402, 10.339], [1.943, 0.938, 11.75], [1.116, 0.447, 8.099], [4.498, 0.498, 11.682], [8.209, 4.13, 6.49], [3.106, 8.949, 5.071], [1.42, 4.875, 9.767], [4.434, 5.418, 12.351], [6.683, 2.846, 10.4], [1.483, 6.809, 16.651], [8.014, 2.541, 6.722], [8.266, 6.064, 8.391], [7.251, 7.6, 11.54], [0.682, 6.831, 7.266], [0.907, 7.991, 6.187], [0.859, 9.013, 11.862], [4.417, 9.445, 11.036], [1.533, 2.036, 8.084], [10.346, 9.216, 13.126], [8.243, 2.182, 8.294], [3.354, 3.072, 12.172], [2.145, 10.183, 7.106], [6.48, 2.259, 6.314], [1.592, 10.05, 10.902], [10.131, 0.107, 7.536], [10.202, 5.732, 6.61], [7.139, 1.128, 12.866], [7.892, 6.78, 5.897], [8.597, 5.654, 6.841], [3.987, 2.076, 7.124], [8.492, 9.428, 5.659], [9.878, 5.937, 10.795], [3.081, 4.631, 12.866], [3.662, 6.353, 9.908], [9.239, 2.352, 10.812], [5.31, 1.259, 6.755], [0.48, 10.253, 5.1], [3.493, 1.95, 9.765], [3.064, 2.584, 8.322], [0.798, 10.487, 9.606], [4.236, 8.082, 11.932], [2.675, 5.5, 8.957], [4.548, 6.62, 11.256], [0.734, 5.143, 11.19], [1.824, 5.485, 20.293], [9.031, 5.349, 20.359], [1.984, 9.289, 24.115], [5.858, 0.245, 20.059], [7.38, 9.389, 20.277], [0.149, 8.986, 18.23], [8.983, 9.289, 24.114], [7.151, 4.099, 20.672], [0.263, 4.094, 20.719], [3.735, 8.963, 25.928], [6.991, 3.951, 18.54], [6.355, 2.377, 15.708], [0.239, 0.098, 22.222], [1.98, 1.316, 23.914], [1.881, 1.397, 21.772], [0.23, 5.425, 22.301], [9.178, 3.443, 15.993], [5.483, 4.037, 24.114], [5.2, 3.058, 20.626], [8.984, 4.041, 24.117], [5.459, 6.693, 21.897], [3.008, 10.242, 14.792], [3.733, 1.27, 25.868], [0.232, 6.522, 25.879], [3.735, 10.402, 24.397], [0.261, 7.933, 21.962], [7.234, 6.521, 25.873], [1.985, 4.041, 24.112], [1.861, 8.164, 20.076], [7.275, 0.091, 22.236], [3.888, 7.875, 21.583], [5.582, 1.34, 21.704], [0.236, 3.711, 25.927], [8.989, 0.14, 20.228], [5.483, 7.816, 25.504], [0.233, 10.404, 24.398], [8.952, 1.49, 21.754], [7.232, 3.711, 25.929], [3.713, 5.382, 22.212], [0.233, 8.964, 25.927], [8.981, 1.317, 23.917], [9.085, 8.073, 20.134], [3.757, 4.574, 19.992], [4.502, 7.583, 16.033], [1.488, 0.509, 19.988], [0.194, 9.392, 20.391], [9.001, 6.802, 21.763], [8.983, 7.817, 25.505], [8.985, 6.568, 23.92], [3.735, 6.521, 25.876], [5.483, 2.565, 25.503], [5.481, 1.316, 23.918], [0.233, 1.271, 25.87], [2.02, 6.852, 21.78], [7.232, 8.962, 25.928], [8.934, 2.932, 20.185], [5.481, 6.564, 23.92], [0.433, 3.622, 18.603], [8.984, 2.566, 25.503], [1.983, 7.818, 25.508], [2.304, 3.026, 20.616], [7.247, 2.613, 22.041], [0.234, 5.156, 24.405], [5.484, 9.287, 24.112], [3.734, 5.154, 24.403], [7.234, 1.27, 25.875], [8.985, 3.664, 17.935], [7.234, 5.153, 24.402], [1.982, 6.568, 23.923], [1.984, 2.566, 25.5], [7.235, 10.404, 24.401], [3.733, 3.712, 25.928], [1.294, 9.411, 16.306], [6.111, 6.66, 10.856], [3.343, 5.811, 16.497], [3.72, 0.584, 22.178], [3.632, 3.677, 18.207], [3.225, 9.773, 17.479], [3.732, 6.403, 18.663], [7.727, 7.644, 15.726], [0.972, 1.179, 16.411], [8.908, 5.757, 17.557], [4.664, 9.655, 15.847], [3.841, 8.482, 19.289], [7.732, 6.848, 12.847], [1.958, 5.629, 12.155], [0.449, 10.248, 14.21], [6.334, 3.069, 12.454], [10.227, 7.855, 13.951], [1.496, 1.587, 14.319], [7.076, 7.914, 21.658], [6.869, 6.743, 17.397], [7.262, 5.403, 22.296], [8.363, 1.606, 15.467], [1.983, 2.065, 18.323], [6.673, 8.462, 18.616], [8.235, 3.834, 12.807], [8.868, 6.377, 14.496], [8.127, 1.711, 17.695], [0.239, 6.807, 18.406], [6.02, 2.175, 17.803], [0.184, 2.628, 22.065]]}, "structure_after_r2SCAN": {"cell_angstrom": [10.5, 10.5, 31.0], "elements": "Si O O O O Si Si O O O Si O Si O O Si Si O Si Si O O O O O O O Si O O Si O O O O O O O Si O Si Si O O Si O Si O O O O Si O O O O Si O O O Si O O Si O O Si O O Si Si Si O O O O Hf O O Hf Hf O O O O O Hf O O O O O Hf O O O Hf O O O O O O Hf O O Hf Hf Hf O O O O O Hf O O Hf Hf Hf O O Hf O O Hf O O O O Hf Hf O O Hf O Hf O Hf Hf O Hf Hf O Bi O Bi O O O O O O O Bi Bi O O O Bi O Bi O Bi O Bi Bi O O Bi O Bi Bi O", "tags": "111110100100100011010101010011010011110010011010100100100001111001011011112111211211121112121122212211112122121221111112222221212122112222122222111111111111111111111111111111", "positions_angstrom": [[9.598, 2.819, 12.196], [6.747, 9.0, 11.986], [2.995, 9.448, 10.276], [9.086, 9.686, 12.55], [6.529, 5.042, 19.992], [1.683, 9.349, 5.794], [9.258, 6.733, 9.53], [3.358, 4.165, 8.39], [4.925, 0.256, 5.551], [8.402, 7.806, 10.37], [9.61, 0.079, 5.978], [5.833, 0.377, 8.018], [3.39, 1.616, 11.289], [0.012, 7.313, 8.67], [5.95, 8.423, 5.222], [5.747, 9.278, 8.288], [7.975, 1.9, 9.867], [3.102, 4.308, 14.314], [7.364, 8.308, 6.066], [7.748, 10.287, 11.883], [2.105, 6.207, 7.637], [0.377, 3.794, 12.083], [8.967, 1.576, 5.8], [10.01, 1.659, 13.209], [4.511, 8.769, 7.343], [5.475, 9.078, 9.826], [7.072, 8.589, 7.649], [4.584, 9.181, 5.749], [7.856, 0.322, 10.349], [1.991, 0.894, 11.72], [1.116, 0.447, 8.099], [4.551, 0.463, 11.639], [8.209, 4.13, 6.49], [3.106, 8.949, 5.071], [1.44, 4.844, 9.768], [4.49, 5.356, 12.247], [6.685, 2.692, 10.467], [2.082, 6.219, 16.411], [8.014, 2.541, 6.722], [8.266, 6.064, 8.391], [7.29, 7.501, 11.526], [0.682, 6.831, 7.266], [0.907, 7.991, 6.187], [0.946, 8.969, 11.893], [4.436, 9.416, 11.013], [1.533, 2.036, 8.084], [10.443, 9.085, 13.17], [8.243, 2.182, 8.294], [3.406, 3.031, 12.08], [2.145, 10.183, 7.106], [6.48, 2.259, 6.314], [1.626, 10.012, 10.895], [10.131, 0.107, 7.536], [10.202, 5.732, 6.61], [7.207, 0.959, 12.867], [7.892, 6.78, 5.897], [8.597, 5.654, 6.841], [3.987, 2.076, 7.124], [8.492, 9.428, 5.659], [9.901, 5.86, 10.785], [3.155, 4.558, 12.753], [3.656, 6.38, 9.882], [9.305, 2.408, 10.656], [5.31, 1.259, 6.755], [0.48, 10.253, 5.1], [3.521, 1.895, 9.722], [3.064, 2.584, 8.322], [0.824, 10.43, 9.594], [4.288, 8.053, 11.913], [2.675, 5.5, 8.957], [4.588, 6.602, 11.205], [0.76, 5.071, 11.196], [2.72, 4.974, 19.961], [9.896, 4.802, 20.132], [2.868, 8.784, 23.832], [6.714, -0.267, 19.82], [8.208, 8.867, 20.094], [0.896, 8.367, 17.954], [9.866, 8.784, 23.83], [8.045, 3.56, 20.428], [1.164, 3.562, 20.421], [4.618, 8.458, 25.645], [7.852, 3.394, 18.33], [7.001, 2.444, 15.524], [1.134, -0.421, 21.922], [2.864, 0.811, 23.63], [2.756, 0.886, 21.491], [1.15, 4.906, 22.0], [10.293, 2.494, 15.722], [6.367, 3.532, 23.83], [6.071, 2.552, 20.387], [9.868, 3.536, 23.834], [6.336, 6.2, 21.612], [3.343, 10.355, 14.513], [4.617, 0.765, 25.585], [1.116, 6.017, 25.595], [4.619, 9.897, 24.114], [1.109, 7.416, 21.694], [8.117, 6.016, 25.59], [2.868, 3.536, 23.829], [2.709, 7.669, 19.816], [8.151, -0.424, 21.967], [4.793, 7.386, 21.233], [6.446, 0.839, 21.435], [1.12, 3.206, 25.644], [9.838, -0.4, 19.959], [6.367, 7.312, 25.22], [1.116, 9.899, 24.115], [9.837, 0.956, 21.466], [8.116, 3.206, 25.646], [4.596, 4.912, 21.93], [1.116, 8.46, 25.644], [9.865, 0.812, 23.634], [9.898, 7.53, 19.876], [4.653, 4.096, 19.685], [4.17, 7.39, 15.0], [2.309, 0.014, 19.662], [1.034, 8.831, 20.104], [9.862, 6.275, 21.515], [9.866, 7.312, 25.221], [9.868, 6.063, 23.636], [4.618, 6.016, 25.592], [6.366, 2.06, 25.22], [6.365, 0.811, 23.634], [1.117, 0.766, 25.587], [2.895, 6.348, 21.468], [8.115, 8.457, 25.645], [9.815, 2.373, 19.878], [6.365, 6.059, 23.637], [1.297, 2.971, 18.323], [9.867, 2.061, 25.22], [2.866, 7.313, 25.224], [3.211, 2.511, 20.346], [8.144, 2.081, 21.777], [1.118, 4.651, 24.121], [6.368, 8.782, 23.828], [4.618, 4.65, 24.119], [8.118, 0.765, 25.591], [9.82, 2.894, 17.65], [8.118, 4.648, 24.119], [2.866, 6.063, 23.64], [2.867, 2.061, 25.216], [8.118, 9.899, 24.117], [4.617, 3.207, 25.644], [1.929, 8.874, 16.083], [6.137, 6.635, 10.773], [3.999, 5.564, 16.004], [4.586, 0.077, 21.894], [4.744, 3.266, 17.921], [3.96, 9.292, 17.041], [4.702, 6.074, 18.334], [7.811, 6.896, 15.694], [1.568, 0.561, 16.562], [9.674, 5.043, 17.259], [5.01, 9.263, 15.124], [4.687, 8.1, 18.986], [7.73, 6.681, 12.811], [1.986, 5.574, 12.157], [0.522, 10.058, 14.346], [6.408, 2.903, 12.539], [10.274, 7.672, 13.899], [1.571, 1.418, 14.5], [7.975, 7.406, 21.51], [7.524, 5.941, 17.56], [8.125, 4.882, 22.028], [8.691, 1.11, 15.092], [2.841, 1.402, 18.053], [7.307, 7.792, 18.626], [8.333, 3.658, 12.813], [9.034, 6.019, 14.259], [8.712, 1.179, 17.364], [0.917, 6.171, 18.138], [6.572, 1.856, 17.55], [1.062, 2.111, 21.767]]}, "run_times": ["melt and quench of 2 cells with the learned potential PET-MAD, 64 runs (174 atoms): 2,103 to 5,799 s each on 4 vCPUs (AMD EPYC, Intel Xeon).", "r²SCAN relaxation, 127 runs (174 atoms): 125 to 728 s each on 16 vCPUs (AMD EPYC, Intel Xeon).", "HSE06 single point, 4 runs (174 atoms): 515 to 901 s each on 16 vCPUs (AMD EPYC)."]}